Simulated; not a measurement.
{"formula": "Ag3NbSe2S2", "space_group": "Cmm2", "property": "Seebeck coefficient against doping and temperature", "of": {"carriers": "electrons"}, "method": {"name": "Boltzmann equation at a constant relaxation time, on HSE06's bands with spin–orbit coupling, as our own script fitted them to its levels and r²SCAN's", "program": "The DFT code and BoltzTraP2 26.3.1", "known_error": "In our only tests with gaps over 1 eV in r²SCAN, on three oxides and TiCoSb, whose gaps reach 2.2 eV, it fell short of all 14 measured coefficients, typically by a third."}, "notes": ["BoltzTraP2 interpolated the bands from 218 k-points that symmetry leaves distinct, and misses further points near the edges by about 1 meV.", "Each mass is that of one parabolic band with as many electrons and the same conductivity or Seebeck coefficient.", "The values without an axis are for grains of all orientations side by side.", "While one sign of carrier conducts, the coefficient depends on how the relaxation time changes with energy, and not on its length. The second set of values has scattering in proportion to the density of states, which in doped crystals missed measurements by more, nearly always falling short, and sometimes had the wrong sign.", "The highest power factor is sought among the dopings of 10¹⁷ to 10²¹ per cm³ that give the coefficient the carriers' own sign, and leave the Fermi level within 0.5 eV of the gap.", "Doping only moves the Fermi level in the static crystal's bands, which is crude at 10²¹ per cm³. Phonon drag and polarons are left out, and whether the crystal can be so doped or so heated isn't calculated.", "The remaining notes are on the crystal's structure and ground state.", "r²SCAN+rVV10 puts Cu's and Ag's filled d levels too high, so such a compound's gap is typically 0.6 to 1.1 eV too narrow, and can close."], "values": {"net_doping_per_cm3": [1e+18, 1e+19, 1e+20, 1e+21], "seebeck_coefficient_microvolt_per_K": {"300 K": [-618, -420, -232, -79], "600 K": [-704, -506, -309, -122], "900 K": [-745, -547, -349, -154]}, "seebeck_coefficient_with_scattering_by_density_of_states_microvolt_per_K": {"300 K": [-531, -336, -164, -43], "600 K": [-642, -444, -250, -75], "900 K": [-695, -497, -300, -110]}, "seebeck_coefficient_by_axis_microvolt_per_K": {"a": {"300 K": [-613, -416, -228, -79], "600 K": [-702, -504, -308, -121], "900 K": [-744, -546, -348, -154]}, "b": {"300 K": [-614, -416, -228, -78], "600 K": [-701, -503, -307, -120], "900 K": [-743, -545, -347, -153]}, "c": {"300 K": [-628, -431, -239, -82], "600 K": [-709, -511, -314, -124], "900 K": [-748, -549, -351, -156]}}, "conductivity_over_relaxation_time_1e18_per_ohm_m_s": {"300 K": [0.021, 0.21, 2.0, 18], "600 K": [0.017, 0.17, 1.7, 14], "900 K": [0.012, 0.12, 1.2, 10]}, "conductivity_over_relaxation_time_by_axis_1e18_per_ohm_m_s": {"a": {"300 K": [0.023, 0.23, 2.2, 19], "600 K": [0.019, 0.18, 1.8, 15], "900 K": [0.013, 0.13, 1.3, 11]}, "b": {"300 K": [0.02, 0.2, 2.0, 17], "600 K": [0.016, 0.16, 1.6, 13], "900 K": [0.012, 0.12, 1.2, 9.7]}, "c": {"300 K": [0.019, 0.19, 1.9, 18], "600 K": [0.016, 0.16, 1.6, 14], "900 K": [0.012, 0.12, 1.2, 10]}}, "fermi_level_above_the_conduction_band_bottom_eV": {"300 K": [-0.11, -0.05, 0.01, 0.13], "600 K": [-0.3, -0.18, -0.05, 0.1], "900 K": [-0.51, -0.33, -0.15, 0.05]}, "conductivity_mass_in_electron_masses": {"300 K": [1.4, 1.4, 1.4, 1.6], "600 K": [1.6, 1.6, 1.7, 2.0], "900 K": [2.3, 2.3, 2.3, 2.7]}, "seebeck_mass_in_electron_masses": {"300 K": [2.6, 2.6, 2.7, 2.8], "600 K": [2.6, 2.6, 2.5, 2.3], "900 K": [2.3, 2.3, 2.3, 2.1]}, "highest_power_factor_over_relaxation_time_1e10_W_per_m_K2_s": {"300 K": 14, "600 K": 24, "900 K": 26}, "doping_at_that_power_factor_per_cm3": {"300 K": 4e+20, "600 K": 5e+20, "900 K": 6e+20}, "seebeck_coefficient_at_that_power_factor_microvolt_per_K": {"300 K": -138, "600 K": -176, "900 K": -192}, "gap_of_these_bands_eV": 2.26}, "structure": {"cell": {"a": 8.347, "b": 8.773, "c": 6.051}, "sites": [["Ag", "2a", 0, 0, 0], ["Ag", "4c", 0.25, 0.25, 0.4981], ["Nb", "2a", 0, 0, 0.4995], ["Se", "4d", 0.2452, 0, 0.7348], ["S", "4e", 0, 0.2163, 0.2748]], "relaxed_in": "r²SCAN+rVV10", "starting_structure": "a calculated one from the Open Quantum Materials Database"}, "ground_state": {"method": "r²SCAN+rVV10", "program": "dft", "energy_above_hull_meV_per_atom": 60, "magnetic_order": "none"}, "notes_on_the_results": {"notes": ["The bands are r²SCAN's, corrected by a fit to HSE06's own levels at 50 k-points. Near the edges the fit misses a point that is left out of it by about 4 meV, on average.", "The bands have a gap of 2.26 eV, against a gap of 1.65 eV in r²SCAN with spin–orbit coupling.", "Within 0.3 eV of their bottom, the conduction bands have minima at the zone-boundary point k = (0, 0, 0.5) (one valley), at the zone-boundary point k = (0.5, 0.5, 0) (2 valleys, 0.02 eV higher) and at a point near k = (0, 1, 0.2) (2 valleys, in one spin–orbit branch, 0.30 eV higher). Here k is in the reciprocal axes of the conventional cell. Valleys with a barrier of under 15 meV between them count as one. Where the coupling parts the spins, a valley that is named for a point may lie beside it."]}, "run_times": {"this_property": ["r²SCAN single point, 2 runs (8 atoms): 8 s (48 k-points) and 15 s (180 k-points) on 4 vCPUs (AMD EPYC).", "r²SCAN single point with band energies, 3 runs (8 atoms, 48 k-points): from 15 s (bands at 7 k-points) to 20 s (bands at 70 k-points) on 4 vCPUs (AMD EPYC), summing to 52 s.", "r²SCAN+SOC single point with band energies, 4 runs (8 atoms, 48 k-points): from 16 s (bands at 37 k-points) to 24 s (bands at 84 k-points) on 16 vCPUs (AMD EPYC), summing to 83 s.", "r²SCAN+SOC single point with band energies, 3 runs (8 atoms, 48 k-points): from 21 s (bands at 8 k-points) to 32 s (bands at 9 k-points) on 4 vCPUs (AMD EPYC), summing to 76 s.", "Gaussian-process model of a hybrid's correction to the bands, 4 runs: 1 to 2 s each on 4 vCPUs (AMD EPYC), summing to 6 s.", "HSE06+SOC single point with band energies, 3 runs (8 atoms, 3×3×3 k-mesh, light settings): from 2.0 min (bands at 12 k-points) to 3.0 min (bands at 18 k-points) on 16 vCPUs (AMD EPYC), summing to 7.0 min.", "BoltzTraP2, band interpolation and Boltzmann transport (8 atoms, 18 bands, 218 irreducible k-points): 6 s on 4 vCPUs (AMD EPYC).", "BoltzTraP2, band interpolation and search for valleys (8 atoms, 18 bands, 218 irreducible k-points): 3 s on 4 vCPUs (AMD EPYC).", "Together these used 2.4 vCPU-hours."]}}